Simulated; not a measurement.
{"formula": "Mg2TaIr3", "space_group": "Cmmm", "property": "electric field gradients and quadrupole couplings", "method": {"name": "r²SCAN", "program": "dft", "known_error": "These runs use's own PAW data, which differ from the ground state's."}, "notes": ["The gradients are for atoms at rest. Vzz is the tensor's principal value of largest size. A coupling is the size of eQVzz/h, for the isotope's tabulated quadrupole moment Q (Stone, IAEA, INDC(NDS)-0833, 2021). A site's number counts its element's sites in the structure's order.", "Spin–orbit coupling is left out, which can move the gradients at and beside Ta and Ir. In our tests it moved some heavy elements' by next to nothing, and Bi's in Bi₂Se₃ by over half."], "caution": "Some of these results are doubtful; see the notes after them.", "values": {"sites": {"Mg1": {"Vzz_1e21_V_per_m2": -0.44, "asymmetry": 0.83, "isotope": "25Mg", "quadrupole_coupling_size_MHz": 2.13, "highest_NQR_line_MHz": 0.579}, "Mg2": {"Vzz_1e21_V_per_m2": -0.19, "asymmetry": 0.84, "isotope": "25Mg", "quadrupole_coupling_size_MHz": 0.894, "highest_NQR_line_MHz": 0.243}, "Mg3": {"Vzz_1e21_V_per_m2": 0.25, "asymmetry": 0.18, "isotope": "25Mg", "quadrupole_coupling_size_MHz": 1.21, "highest_NQR_line_MHz": 0.36}, "Ta": {"Vzz_1e21_V_per_m2": -0.7, "asymmetry": 0.07, "isotope": "181Ta", "quadrupole_coupling_size_MHz": 53.7, "highest_NQR_line_MHz": 11.5}, "Ir1": {"Vzz_1e21_V_per_m2": -8.02, "asymmetry": 0.97, "isotope": "191Ir", "quadrupole_coupling_size_MHz": 158, "highest_NQR_line_MHz": 90.7}, "Ir2": {"Vzz_1e21_V_per_m2": -4.73, "asymmetry": 0.41, "Vzz_axis": "at 56° to its shortest bond (to Ta)", "isotope": "191Ir", "quadrupole_coupling_size_MHz": 93.4, "highest_NQR_line_MHz": 48.0}}}, "structure": {"cell": {"a": 4.432, "b": 13.288, "c": 6.209}, "sites": [["Mg", "2a", 0, 0, 0], ["Mg", "2d", 0, 0, 0.5], ["Mg", "4i", 0, 0.333, 0], ["Ta", "4j", 0, 0.339, 0.5], ["Ir", "4l", 0, 0.5, 0.2514], ["Ir", "8n", 0, 0.1695, 0.2578]], "relaxed_in": "r²SCAN", "starting_structure": "a calculated one from the Alexandria database"}, "ground_state": {"method": "r²SCAN", "program": "dft", "energy_above_hull_meV_per_atom": 0, "magnetic_order": "none"}, "notes_on_the_results": {"notes": ["By Löwdin's projections in the DFT code, Ir1's d orbitals hold 8.33 electrons, and dxy + dx²−y² − (dxz + dyz)/2 − dz² is −0.02, with z along the axis of Vzz; Ir2's d orbitals hold 8.25 electrons, and dxy + dx²−y² − (dxz + dyz)/2 − dz² is −0.07, with z along the axis of Vzz. These counts move charge from anions to cations, so they compare only between sites with like neighbours, and to about 0.03 electron. A positive imbalance makes Vzz more positive, but uneven p orbitals, which aren't counted, often outweigh it.", "The gradient at Ir1 and Ir2 is less sure than the known error says.", "At Mg1, Mg2, Mg3 and Ta, a coarser mesh of k-points may change the gradient by up to a quarter, or by 0.04 × 10²¹ V/m² where it is small.", "Where the asymmetry is near 1, Vzz's sign and axis say little."]}, "run_times": {"this_property": ["r²SCAN single point with electric field gradients (12 atoms, 1,050 k-points): 4.2 min on 4 vCPUs (Intel Xeon).", "r²SCAN single point with electric field gradients on a coarser k-mesh as a check (12 atoms, 480 k-points): 70 s on 4 vCPUs (Intel Xeon).", "r²SCAN single point (12 atoms, 480 k-points): 37 s on 4 vCPUs (AMD EPYC).", "Together these used 24 vCPU-minutes."]}}